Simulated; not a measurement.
{"material": "amorphous Al₆₉Si₂₆B₅ oxide", "nominal_atomic_percent": {"Al": 26.24, "B": 1.9, "O": 61.98, "Si": 9.89}, "how_its_cells_were_made": "The learned potential PET-MAD-S 1.6 cooled 6 melts of about 100 atoms (starting temperature 4100 to 4500 K) at 110 to 120 K/ps, with its pressure corrected to DFT's, to 45% of their starting temperature, and then to 300 K in a few ps. VASP, in r²SCAN+rVV10 without spin, then relaxed each glass's atoms and volume at 0 K. Springs kept the hot anions from pairing. So fast a quench leaves more disorder than a real glass has, and the composition may really crystallise or unmix.", "cells": 6, "density": {"method": "The volume that VASP's r²SCAN+rVV10 gave after the learned potential's quench.", "known_error": "It was 4% from the measured density (root mean square) in 45 oxide glasses and dense films.", "g_per_cm3": 2.84}, "thermal_conductivity": {"method": "Calculated by the harmonic theory of Allen and Feldman, in r²SCAN+rVV10 without spin, by our plane-wave PAW DFT code. That relaxed each cell's atoms again at its volume, to 0.003 eV/Å, and found its force constants by perturbation theory, at 500 eV and Γ. They were interpolated to 4×4×4 wavevectors, with the long-ranged forces of the Born charges. A mode's diffusivity sums its couplings to the others by the heat flux, and we gave that sum's delta function a Gaussian's standard deviation of 1.5 to 1.6 meV, which is four spacings of the lower half of the modes. The modes have Bose–Einstein statistics, and the structure is frozen at every temperature. Anharmonicity, the long free paths of sound waves, any electrons' heat and a film's interfaces are left out.", "known_error": "It usually reads low, and it failed its check on films. For about 55 bulk oxide glasses at room temperature, it gave a median 0.8 of the measured value, and 0.65 to 1.1 for eight in ten. About a quarter of those were measured as diffusivities, which we multiplied by our own heat capacities. For 19 oxide and nitride films the median was 0.8 too, but that range was 0.5 to 1.6, and it predicted the changes between one laboratory's films no better than assuming none. In–Zn and In–Ga–Zn oxides read 0.45 to 0.75, and no oxide of Hf or Zr could be checked. Other temperatures are nearly unchecked, and the cold values can be much lower still, as Si₃N₄'s was at 100 K.", "numerical_tests": "In tests on three to fourteen oxide cells each, other k-points, a higher cutoff or HSE06 moved the value at 300 K by under 2%. Twice the atoms moved Al₂O₃'s by 2%, and SiO₂'s by −1 ± 8%. VASP's force constants, with our own sum, agreed within 3% in two cells.", "at_300_k_w_per_m_k": 1.17, "its_standard_error_over_the_cells": 0.04, "by_cell_at_300_k_w_per_m_k": {"1": 1.11, "2": 1.26, "3": 1.13, "4": 1.33, "5": 1.09, "6": 1.07}, "thermal_diffusivity_at_300_k_mm2_per_s": 0.528, "by_temperature_w_per_m_k": {"100 K": 0.479, "150 K": 0.732, "200 K": 0.922, "250 K": 1.06, "300 K": 1.17, "400 K": 1.3, "500 K": 1.38, "600 K": 1.43}}, "minimum_thermal_conductivity": {"method": "Cahill and Pohl's formula, for comparison, with the speeds of sound from Voigt's averages of VASP's r²SCAN+rVV10 elastic constants. For those a learned potential proposed how the ions follow a strain.", "known_error": "For about 75 oxides and nitrides, the value at 300 K was a median 1.0 times the measured one, and 0.7 to 1.6 for eight in ten. Such cells' Young's moduli average about a fifth under the measured ones, so the speeds are probably a tenth low.", "longitudinal_and_transverse_speeds_km_per_s": [7.27, 4.11], "at_300_k_w_per_m_k": 1.3, "at_high_temperature_w_per_m_k": 1.7}, "thermodynamics": {"method": "Our harmonic sums over the same r²SCAN+rVV10 modes of our DFT code, at constant volume.", "known_error": "They weren't checked against measurements. They leave out anharmonicity, expansion, the glass transition and the configurational entropy.", "heat_capacity_j_per_g_k": {"100 K": 0.238, "150 K": 0.406, "200 K": 0.553, "250 K": 0.675, "300 K": 0.775, "400 K": 0.919, "500 K": 1.01, "600 K": 1.07}, "vibrational_entropy_at_300_k_j_per_k_and_mole_of_atoms": 13.3, "zero_point_energy_mev_per_atom": 97.1}, "vibrations": {"method": "Our sums over the same harmonic r²SCAN+rVV10 modes and Allen–Feldman diffusivities of our DFT code, with the cells pooled. A participation ratio is 1 where all atoms share a mode's energy equally.", "known_error": "They weren't checked against measurements. In four cells of various glasses, VASP's wavenumbers agreed within about 5 cm⁻¹ (root mean square). So small a cell describes the lowest band poorly, and overstates a localised mode's participation ratio.", "columns": ["per cent of the modes", "their mean diffusivity in mm²/s", "per cent of the conductivity at 300 K", "their mean participation ratio at Γ", "per cent of the infrared intensity at Γ, by the Born charges of every cell"], "by_wavenumber_per_cm": {"0 to 100": [3.0, 1.125, 10.3, 0.41, 0.2], "100 to 200": [11.2, 0.701, 23.0, 0.47, 1.4], "200 to 300": [13.7, 0.621, 23.1, 0.49, 3.5], "300 to 400": [13.8, 0.519, 17.5, 0.48, 7.2], "400 to 500": [11.3, 0.441, 10.5, 0.45, 9.6], "500 to 600": [9.7, 0.38, 6.6, 0.41, 10.0], "600 to 700": [9.4, 0.314, 4.3, 0.34, 13.7], "700 to 800": [8.2, 0.253, 2.4, 0.31, 13.6], "800 to 900": [6.5, 0.228, 1.3, 0.2, 12.1], "900 to 1000": [4.6, 0.155, 0.5, 0.12, 7.1], "1000 to 1100": [4.2, 0.135, 0.3, 0.09, 9.6], "1100 to 1200": [2.8, 0.172, 0.2, 0.07, 7.2], "1200 to 1300": [0.5, 0.075, 0.0, 0.02, 1.7], "1300 to 1400": [0.2, 0.027, 0.0, 0.02, 0.6], "1400 to 1500": [0.5, 0.045, 0.0, 0.02, 2.4]}}, "dielectric_response": {"method": "Perturbation theory in r²SCAN+rVV10 by our DFT code, on a shifted 2×2×2 mesh, with the ions' part from the harmonic modes at Γ. One soft mode can dominate that part in a cell, so these are medians over every cell.", "known_error": "These weren't themselves checked against measurements. In 356 oxide cells both constants were a median 2% above those of a method in VASP, whose static constant erred by about 25% against measured oxides. That one was 1.6 to 1.8 times too high for five of nine films with much La or Zr, and only 0.4 to 0.6 of the four highest measured constants, those of Nb₂O₅, SrTa₂O₆, LaLuO₃ and a bismuth borate.", "electronic_dielectric_constant": 2.59, "static_dielectric_constant": 6.61, "mean_born_charges_e": {"Al": 2.75, "B": 2.22, "O": -1.73, "Si": 3.15}}, "run_times": ["r²SCAN+rVV10 relaxation, perturbation theory with a field and Allen–Feldman sums in our DFT code, 6 runs (97 to 100 atoms): 325 to 378 s each on 16 vCPUs (AMD EPYC)."]}